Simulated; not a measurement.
{"material": "amorphous Al₄₁La₃₀Y₂₁Hf₈ oxide", "nominal_atomic_percent": {"Al": 16.14, "Hf": 3.15, "La": 11.81, "O": 60.63, "Y": 8.27}, "how_its_cells_were_made": "The learned potential PET-MAD-S 1.6 cooled 6 melts of about 100 atoms (starting temperature 3600 to 4300 K) at 80 to 95 K/ps, with its pressure corrected to DFT's, to 45% of their starting temperature, and then to 300 K in a few ps. VASP, in r²SCAN+rVV10 without spin, then relaxed each glass's atoms and volume at 0 K. Springs kept the hot anions from pairing. So fast a quench leaves more disorder than a real glass has, and the composition may really crystallise or unmix.", "cell": "Number 4 of 6. One cell's values scatter about the glass's.", "atoms_in_the_cell": {"Al": 16, "Hf": 3, "La": 12, "O": 60, "Y": 8}, "structure": {"method": "A learned potential's quench, last relaxed in r²SCAN+rVV10 by our DFT code.", "cubic_cell_side_angstrom": 10.994, "positions_angstrom": {"Al": [[4.66, 10.59, 7.61], [9.96, 6.01, 9.38], [8.46, 6.69, 0.83], [3.67, 10.68, 4.66], [9.93, 7.54, 3.39], [10.77, 1.68, 10.33], [1.25, 2.85, 1.37], [5.75, 5.05, 5.49], [6.6, 1.9, 8.25], [6.18, 8.59, 1.32], [3.66, 7.42, 3.94], [4.65, 0.34, 1.94], [0.59, 8.02, 7.98], [9.54, 1.42, 2.07], [6.54, 5.79, 2.92], [7.16, 0.2, 10.91]], "Hf": [[1.19, 10.58, 2.21], [5.38, 4.68, 8.61], [0.91, 9.05, 5.3]], "La": [[1.47, 0.22, 7.94], [0.99, 5.28, 5.73], [6.91, 1.61, 4.86], [6.61, 7.75, 9.19], [10.02, 9.36, 10.72], [8.66, 10.44, 7.32], [7.74, 3.58, 10.94], [1.81, 4.73, 9.35], [0.5, 1.74, 4.67], [2.95, 8.93, 10.58], [1.14, 6.48, 1.59], [6.51, 8.61, 5.06]], "O": [[10.02, 7.71, 8.89], [3.29, 7.03, 2.31], [4.23, 9.06, 4.37], [8.38, 2.24, 3.23], [10.14, 3.63, 5.4], [2.02, 9.0, 7.01], [4.72, 0.72, 3.68], [8.47, 5.98, 10.23], [0.11, 5.58, 10.61], [6.31, 1.48, 10.05], [7.23, 5.13, 4.44], [4.8, 6.48, 4.99], [10.68, 5.93, 3.76], [2.2, 7.26, 4.97], [2.24, 3.47, 4.68], [10.01, 5.2, 7.79], [3.64, 4.86, 7.15], [7.62, 10.54, 5.16], [1.97, 10.59, 4.21], [3.67, 0.41, 6.29], [1.27, 2.68, 7.3], [6.07, 10.41, 1.25], [3.66, 10.97, 9.07], [10.92, 0.51, 0.68], [4.98, 8.9, 7.36], [10.52, 3.01, 1.94], [2.51, 6.65, 10.69], [0.21, 8.74, 3.45], [5.05, 8.02, 0.14], [4.64, 6.61, 8.83], [6.22, 0.33, 7.51], [10.69, 7.79, 6.34], [10.98, 10.74, 6.13], [1.55, 6.54, 7.85], [4.64, 1.96, 1.31], [5.13, 3.43, 5.08], [1.04, 9.0, 0.95], [7.66, 8.2, 0.48], [9.81, 7.42, 1.62], [3.2, 10.49, 1.45], [8.56, 7.56, 4.44], [6.22, 7.54, 2.73], [3.88, 4.06, 10.05], [0.9, 9.32, 9.23], [6.13, 5.22, 10.41], [7.74, 8.23, 7.11], [7.95, 5.37, 1.88], [6.52, 5.55, 7.01], [9.82, 3.1, 9.95], [2.3, 4.25, 1.6], [1.46, 2.35, 10.6], [1.87, 1.66, 2.5], [5.22, 4.8, 2.38], [8.4, 1.08, 0.76], [7.84, 10.11, 9.69], [7.26, 3.53, 8.68], [10.36, 0.78, 8.85], [4.92, 2.61, 8.11], [10.46, 0.37, 3.15], [8.09, 1.8, 6.98]], "Y": [[9.73, 3.01, 7.73], [4.05, 1.91, 10.23], [4.33, 5.82, 0.56], [3.79, 3.24, 3.0], [9.22, 4.26, 3.48], [8.73, 6.52, 6.39], [3.58, 7.21, 7.02], [3.45, 2.85, 6.46]]}}, "density": {"method": "The volume that VASP's r²SCAN+rVV10 gave after the learned potential's quench.", "known_error": "It was 4% from the measured density (root mean square) in 45 oxide glasses and dense films.", "g_per_cm3": 5.38}, "thermal_conductivity": {"method": "Calculated by the harmonic theory of Allen and Feldman, in r²SCAN+rVV10 without spin, by our plane-wave PAW DFT code. That relaxed the cell's atoms again at its volume, to 0.003 eV/Å, and found its force constants by perturbation theory, at 500 eV and Γ. They were interpolated to 4×4×4 wavevectors, with the long-ranged forces of the Born charges. A mode's diffusivity sums its couplings to the others by the heat flux, and we gave that sum's delta function a Gaussian's standard deviation of 1.1 meV, which is four spacings of the lower half of the modes. The modes have Bose–Einstein statistics, and the structure is frozen at every temperature. Anharmonicity, the long free paths of sound waves, any electrons' heat and a film's interfaces are left out.", "known_error": "It usually reads low, and it failed its check on films. For about 55 bulk oxide glasses at room temperature, it gave a median 0.8 of the measured value, and 0.65 to 1.1 for eight in ten. About a quarter of those were measured as diffusivities, which we multiplied by our own heat capacities. For 19 oxide and nitride films the median was 0.8 too, but that range was 0.5 to 1.6, and it predicted the changes between one laboratory's films no better than assuming none. In–Zn and In–Ga–Zn oxides read 0.45 to 0.75, and no oxide of Hf or Zr could be checked. Other temperatures are nearly unchecked, and the cold values can be much lower still, as Si₃N₄'s was at 100 K.", "at_300_k_w_per_m_k": 0.82, "along_x_y_and_z_at_300_k_w_per_m_k": [0.819, 0.833, 0.809], "by_temperature_w_per_m_k": {"100 K": 0.4, "150 K": 0.563, "200 K": 0.68, "250 K": 0.763, "300 K": 0.82, "400 K": 0.892, "500 K": 0.932, "600 K": 0.956}}, "dielectric_response": {"method": "Perturbation theory in r²SCAN+rVV10 by our DFT code, on a shifted 2×2×2 mesh, with the ions' part from the harmonic modes at Γ. One soft mode can dominate that part in a cell.", "known_error": "These weren't themselves checked against measurements. In 356 oxide cells both constants were a median 2% above those of a method in VASP, whose static constant erred by about 25% against measured oxides. That one was 1.6 to 1.8 times too high for five of nine films with much La or Zr, and only 0.4 to 0.6 of the four highest measured constants, those of Nb₂O₅, SrTa₂O₆, LaLuO₃ and a bismuth borate.", "electronic_dielectric_constant": 3.71, "static_dielectric_constant": 19.5, "mean_born_charges_e": {"Al": 2.74, "Hf": 4.63, "La": 4.01, "O": -2.26, "Y": 3.7}}, "run_times": ["r²SCAN+rVV10 relaxation, perturbation theory with a field and Allen–Feldman sums in our DFT code (99 atoms): 601 s on 16 vCPUs (AMD EPYC)."]}